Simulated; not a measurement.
{"formula": "Pt14CuIn", "space_group": "Amm2", "property": "plasma frequency and Fermi velocity", "method": {"name": "r²SCAN", "program": "The DFT code and BoltzTraP2 26.3.1", "known_error": "In our tests on 28 metals, its plasma frequencies missed the measured ones by 13% in the median and were mostly too high, most of all in the magnets Fe and FeSn, at 1.7 and 2.6 times the measured."}, "notes": ["BoltzTraP2 interpolated the bands from 7515 irreducible k-points. The sums over the Fermi surface are at 300 K, without spin–orbit coupling. The plasma frequency is Drude's, unscreened. All electrons are taken to have one mean free path λ, which isn't calculated. Correlations that make electrons heavier are left out."], "structure": {"cell": {"a": 9.266, "b": 5.526, "c": 9.589}, "sites": [["Pt", "2a", 0, 0, 0.0008], ["Pt", "2a", 0, 0, 0.5], ["Pt", "4c", 0.2506, 0, 0.6627], ["Pt", "4c", 0.2557, 0, 0.1647], ["Pt", "4d", 0, 0.2495, 0.2505], ["Pt", "4e", 0.5, 0.25, 0.0765], ["Pt", "8f", 0.2541, 0.2477, 0.4132], ["Cu", "2b", 0.5, 0, 0.3275], ["In", "2b", 0.5, 0, 0.8269]], "relaxed_in": "r²SCAN", "starting_structure": "a calculated one from the Alexandria database"}, "values": {"plasma_frequency_eV": 4.72, "rms_fermi_velocity_1e5_m_per_s": 3.19, "resistivity_times_mean_free_path_1e-16_ohm_m2": 8.19, "lowest_plasma_frequency_eV": 2.62, "highest_plasma_frequency_eV": 5.7, "resistivity_times_mean_free_path_along_best_axis_1e-16_ohm_m2": 5.86, "resistivity_times_mean_free_path_along_worst_axis_1e-16_ohm_m2": 19.1}, "ground_state": {"method": "r²SCAN", "program": "dft", "energy_above_hull_meV_per_atom": 53, "magnetic_order": "none"}, "notes_on_the_results": {"notes": ["The plasma frequency is 5.70 eV along b, 5.24 along c and 2.62 along a, with a root mean square of 4.72. On their own k-mesh, these sums have 1.28 states per eV and atom at the Fermi level.", "The resistivity times λ is 5.86 × 10⁻¹⁶ Ω m² along b, 6.96 along c and 19.1 along a, with a harmonic mean of 8.19."]}, "run_times": {"this_property": ["r²SCAN single point with band energies, 28 runs (16 atoms, 180 k-points): from 15 s (bands at 65 k-points) to 3.5 min (bands at 578 k-points) on 16 vCPUs, summing to 32 min.", "BoltzTraP2, band interpolation and Boltzmann transport, 5 runs (16 atoms): from 7 s (21 bands, 65 irreducible k-points) to 68 s (22 bands, 2,778 irreducible k-points) on 4 vCPUs (AMD EPYC), summing to 1.8 min.", "BoltzTraP2, band interpolation and Boltzmann transport (16 atoms, 22 bands, 7,515 irreducible k-points): 3.1 min on 32 vCPUs (Intel Xeon).", "Together these used 10 vCPU-hours."]}}